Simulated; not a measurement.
{"material": "amorphous Si₉₀Mg₁₀ oxynitride with 25% N", "nominal_atomic_percent": {"Mg": 3.72, "N": 15.7, "O": 47.11, "Si": 33.47}, "how_its_cells_were_made": "The learned potential PET-MAD-S 1.6 cooled 6 melts of about 102 atoms (starting temperature 3900 to 4400 K) at 86 to 97 K/ps, with its pressure corrected to DFT's, to 45% of their starting temperature, and then to 300 K in a few ps. VASP, in r²SCAN+rVV10 without spin, then relaxed each glass's atoms and volume at 0 K. Springs kept the hot anions from pairing. So fast a quench leaves more disorder than a real glass has, and the composition may really crystallise or unmix.", "cell": "Number 2 of 6. One cell's values scatter about the glass's.", "atoms_in_the_cell": {"Mg": 4, "N": 16, "O": 48, "Si": 34}, "structure": {"method": "A learned potential's quench, last relaxed in r²SCAN+rVV10 by our DFT code.", "cubic_cell_side_angstrom": 10.791, "positions_angstrom": {"Mg": [[7.82, 9.91, 2.2], [3.21, 5.18, 10.72], [7.38, 10.4, 4.89], [7.75, 0.28, 8.34]], "N": [[9.35, 0.91, 9.56], [6.01, 10.57, 1.01], [6.81, 2.64, 7.39], [6.25, 4.91, 5.88], [6.08, 3.54, 3.43], [6.73, 6.34, 8.3], [3.75, 2.19, 3.08], [9.15, 6.65, 9.88], [1.28, 8.85, 3.28], [9.38, 9.06, 3.19], [3.66, 4.52, 4.33], [8.73, 4.8, 7.29], [1.99, 3.45, 10.68], [7.64, 8.48, 0.58], [3.24, 0.26, 0.91], [3.97, 2.25, 6.21]], "O": [[10.69, 6.62, 3.39], [5.65, 4.07, 9.41], [0.43, 5.49, 7.01], [6.32, 9.56, 9.14], [8.17, 3.33, 9.79], [3.32, 1.54, 8.9], [2.08, 7.46, 6.99], [10.4, 9.85, 8.01], [10.51, 8.87, 5.62], [4.02, 9.1, 2.62], [4.41, 6.28, 9.81], [6.39, 1.46, 9.67], [3.69, 10.02, 9.34], [4.44, 8.79, 7.31], [6.2, 1.32, 5.17], [7.99, 1.63, 0.93], [1.23, 0.26, 9.8], [2.17, 3.44, 7.78], [8.09, 3.13, 5.08], [6.8, 5.84, 0.17], [5.45, 2.48, 0.98], [4.03, 4.57, 1.75], [2.46, 6.52, 2.62], [5.48, 0.34, 7.44], [10.27, 9.24, 10.51], [3.41, 8.53, 5.03], [4.32, 6.39, 6.63], [10.68, 3.7, 8.8], [1.46, 4.17, 2.39], [5.6, 6.39, 3.75], [0.63, 7.25, 0.88], [10.47, 2.8, 6.29], [8.25, 10.09, 6.63], [8.14, 6.84, 4.24], [7.73, 0.97, 3.39], [6.63, 9.01, 3.73], [2.66, 0.11, 3.75], [4.81, 8.58, 0.3], [9.02, 7.61, 7.36], [10.23, 2.96, 0.72], [1.94, 5.48, 9.1], [1.26, 1.65, 1.95], [8.79, 6.53, 1.8], [6.44, 7.65, 5.93], [1.59, 1.04, 6.82], [1.71, 2.57, 4.76], [0.63, 7.55, 8.97], [0.02, 0.43, 4.67]], "Si": [[5.43, 4.89, 4.37], [9.53, 9.09, 6.89], [0.65, 1.64, 5.6], [1.0, 3.09, 1.2], [4.92, 9.88, 8.33], [2.81, 4.96, 2.87], [2.85, 9.29, 3.72], [4.86, 3.2, 2.27], [6.67, 7.52, 4.32], [1.03, 7.33, 2.48], [7.54, 3.92, 6.4], [10.68, 9.58, 4.14], [5.94, 6.35, 6.78], [5.54, 1.72, 6.59], [3.3, 2.82, 4.66], [7.12, 2.27, 4.09], [5.85, 5.7, 9.66], [6.46, 1.32, 0.53], [2.8, 0.41, 10.0], [9.09, 2.21, 10.61], [8.03, 6.86, 0.42], [6.76, 2.97, 9.08], [1.46, 3.89, 9.18], [10.55, 7.65, 10.31], [2.76, 2.0, 7.44], [9.23, 7.33, 3.16], [10.31, 4.13, 7.26], [3.54, 7.8, 6.45], [10.51, 10.5, 9.5], [4.42, 9.84, 1.26], [2.68, 1.04, 2.39], [8.49, 6.36, 8.25], [1.29, 6.48, 7.97], [6.31, 9.14, 10.76]]}}, "density": {"method": "The volume that VASP's r²SCAN+rVV10 gave after the learned potential's quench.", "known_error": "It was 4% from the measured density (root mean square) in 45 oxide glasses and dense films.", "g_per_cm3": 2.7}, "thermal_conductivity": {"method": "Calculated by the harmonic theory of Allen and Feldman, in r²SCAN+rVV10 without spin, by our plane-wave PAW DFT code. That relaxed the cell's atoms again at its volume, to 0.003 eV/Å, and found its force constants by perturbation theory, at 500 eV and Γ. They were interpolated to 4×4×4 wavevectors, with the long-ranged forces of the Born charges. A mode's diffusivity sums its couplings to the others by the heat flux, and we gave that sum's delta function a Gaussian's standard deviation of 1.6 meV, which is four spacings of the lower half of the modes. The modes have Bose–Einstein statistics, and the structure is frozen at every temperature. Anharmonicity, the long free paths of sound waves, any electrons' heat and a film's interfaces are left out.", "known_error": "It usually reads low, and it failed its check on films. For about 55 bulk oxide glasses at room temperature, it gave a median 0.8 of the measured value, and 0.65 to 1.1 for eight in ten. About a quarter of those were measured as diffusivities, which we multiplied by our own heat capacities. For 19 oxide and nitride films the median was 0.8 too, but that range was 0.5 to 1.6, and it predicted the changes between one laboratory's films no better than assuming none. In–Zn and In–Ga–Zn oxides read 0.45 to 0.75, and no oxide of Hf or Zr could be checked. Other temperatures are nearly unchecked, and the cold values can be much lower still, as Si₃N₄'s was at 100 K.", "at_300_k_w_per_m_k": 1.05, "along_x_y_and_z_at_300_k_w_per_m_k": [1.04, 0.96, 1.16], "by_temperature_w_per_m_k": {"100 K": 0.455, "150 K": 0.676, "200 K": 0.839, "250 K": 0.96, "300 K": 1.05, "400 K": 1.18, "500 K": 1.26, "600 K": 1.31}}, "dielectric_response": {"method": "Perturbation theory in r²SCAN+rVV10 by our DFT code, on a shifted 2×2×2 mesh, with the ions' part from the harmonic modes at Γ. One soft mode can dominate that part in a cell.", "known_error": "These weren't themselves checked against measurements. In 356 oxide cells both constants were a median 2% above those of a method in VASP, whose static constant erred by about 25% against measured oxides. That one was 1.6 to 1.8 times too high for five of nine films with much La or Zr, and only 0.4 to 0.6 of the four highest measured constants, those of Nb₂O₅, SrTa₂O₆, LaLuO₃ and a bismuth borate.", "electronic_dielectric_constant": 2.75, "static_dielectric_constant": 5.93, "mean_born_charges_e": {"Mg": 2.08, "N": -2.08, "O": -1.75, "Si": 3.2}}, "run_times": ["r²SCAN+rVV10 relaxation, perturbation theory with a field and Allen–Feldman sums in our DFT code (102 atoms): 399 s on 16 vCPUs (AMD EPYC)."]}